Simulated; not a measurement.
{"material": "amorphous InGaZnO₄", "defect": "interstitial Li", "method": "These results are calculated by density functional theory, in the hybrid HSE06 unless a key names another functional. The film is modelled by 6 periodic cells, with no surface, which were chosen from 8 for a low energy and a wide gap. First the learned potential PET-MAD-S 1.6 quenched them from the melt at about 60 K/ps, with springs to keep hot anions from pairing. r²SCAN then aged each by keeping whichever of over 100 local disturbances lowered it, and r²SCAN+rVV10 relaxed it to zero stress. Plain r²SCAN then relaxed its atoms once more. Each site is a random hollow of a cell. The film only relaxes about the defect, and isn't melted or annealed with it, so an impurity that was there during growth may be bonded otherwise. The search can move the defect by a bond or more, and to another place at each charge. Our plane-wave PAW DFT code relaxed each charge at fixed volume and spin, first in r²SCAN (500 eV) from distorted starts and from the neighbouring charges' structures, and then in HSE06 (450 eV) from the best of those, at the k-point (¼, ¼, ¼), with Γ too for the band edges. Spin–orbit coupling and zero-point motion are left out. Charged cells have Kumagai and Oba's correction, and vertical levels that of Gake et al., both in our own code, with the film's dielectric constants from perturbation theory in r²SCAN, at Γ in one to three of its cells.", "known_error": "In our tests, mostly on vacancies, H and main-group guests in oxides and nitrides, a site's thermodynamic level in HSE06 moved by 0.05 eV in VASP at the same structures (root mean square), by 0.2 in a cell four times as large, and by 0.2 with 60% more starts, which moved a mean of six sites by 0.1. Most hardly moved, and a few by 1 eV or more. Those starts moved HSE06's vertical levels by 0.4 eV, and formation energies in both HSE06 and r²SCAN by 0.2, apart from two sites in Si₃N₄. Where we compared them, HSE06's gaps of such cells lay from about 1.5 eV under measured ones (SiO₂ and AlN) to about 1 over (Nb₂O₅), so whether a level near an edge is in a real film's gap isn't settled.", "check_against_measurements": "In HSE06, eleven vertical levels in amorphous oxides were 0.9 eV from measured absorption, photoemission and detrapping energies (root mean square), which misses our bar of 0.6, though an absorption also has the attraction that these leave out. The error in a change was 1.2 eV, against 2.1 for predicting none. HSE06's thermodynamic levels in two silicate glasses failed against redox potentials in melts: under 80% of pairs were in order, and changes were worse than predicting none. A melt compensates each charge and these cells don't, and the errors follow the defect's charge, by about 1 eV for each unit.", "definitions": "A level is the Fermi level at which two relaxed charges are equal in energy, whatever barrier lies between them. A vertical level keeps the atoms of its first charge, and has no attraction between electron and hole. Each method's edges are its own highest filled and lowest empty levels of the same cell with nothing added. They can be tail states, and they and the film's own traps can lie on the miscoordinated atoms that a fast quench leaves. U is the level at which a charge gains an electron less that at which it loses one. It is given only at sites where every carrier is on or beside the defect, and the spin on the Li changes in both steps with no bond between anions made or broken, so its mean needn't be the difference of the mean levels. A carrier counts as spread if under about half of it lies in a sphere of 15 atoms' volume. So small a cell can't hold a shallow, hydrogen-like state. A state with no unpaired electron is spin-restricted. Each method has its own state of each charge, which is the lowest that it found, except that one with a spread carrier has to be 0.7 eV lower to count, and one with a carrier trapped elsewhere 0.5 eV. Charges that weren't tried can be lower, as the film itself can trap further carriers. A bond is any contact within 0.45 Å of the covalent radii's sum that no third atom bridges at over 80°. Formation energies have the Fermi level at the method's own valence edge, and exchange atoms with bcc Li. They leave out what the glass itself gained, where undoing the defect shows a gain. If the Li held all the change, its formal valence would be the charge. An atom's spin or share is that in its Voronoi cell.", "charges_tried": ["+1", "0"], "site": "4 of 6", "place_angstrom": [0.12, 5.15, 1.85], "the_host_cells_atoms_by_number_of_bonds_in_r2scan": {"Ga": {"4": 9, "5": 5, "6": 1}, "In": {"5": 5, "6": 10}, "O": {"3": 24, "4": 36}, "Zn": {"4": 11, "5": 4}}, "structure_before_relaxing_made_from_the_r2scan_host": {"lattice_angstrom": [[10.903, -0.011, -0.027], [-0.012, 10.698, -0.102], [-0.027, -0.1, 10.955]], "positions_angstrom": {"Ga1": [5.69, 5.49, 4.15], "Ga2": [9.83, 1.01, 4.79], "Ga3": [9.52, 4.23, 11.1], "Ga4": [4.11, -0.54, 3.29], "Ga5": [3.78, 9.61, 0.17], "Ga6": [2.34, 6.7, 9.95], "Ga7": [9.78, 8.36, 5.24], "Ga8": [8.16, 7.44, -0.08], "Ga9": [10.02, 4.22, 5.88], "Ga10": [1.46, 1.82, 6.13], "Ga11": [1.55, 4.39, 7.52], "Ga12": [-0.01, 6.71, 0.47], "Ga13": [7.14, 2.9, 5.71], "Ga14": [5.01, 8.21, 5.47], "Ga15": [5.27, 1.11, 8.09], "In16": [8.59, 1.51, 8.51], "In17": [2.72, 9.09, 8.07], "In18": [6.26, 4.55, 12.26], "In19": [7.21, 10.22, 10.59], "In20": [3.75, 6.66, 1.92], "In21": [1.58, 0.93, 1.96], "In22": [7.14, 10.53, 5.3], "In23": [9.68, 1.56, 0.81], "In24": [7.26, 4.57, 8.95], "In25": [11.16, 9.44, 10.3], "In26": [0.88, 8.36, 2.6], "In27": [9.12, 5.59, 3.28], "In28": [4.13, 5.8, 7.1], "In29": [4.2, 4.17, -1.23], "In30": [3.87, 2.98, 3.33], "O31": [9.85, 7.59, 10.16], "O32": [3.21, 2.49, 10.66], "O33": [10.76, 5.06, 7.33], "O34": [8.02, 0.63, 1.49], "O35": [9.54, 3.87, 1.92], "O36": [7.96, 1.67, 4.49], "O37": [6.08, 3.6, 10.45], "O38": [9.01, 0.54, 6.68], "O39": [3.69, 0.23, 8.37], "O40": [5.23, 7.38, 3.78], "O41": [9.3, 10.7, 9.89], "O42": [10.69, 9.85, 1.39], "O43": [1.63, 2.57, 7.81], "O44": [3.7, 7.79, 6.78], "O45": [4.45, 4.93, 2.85], "O46": [3.91, 9.66, 4.97], "O47": [2.21, 10.51, 0.02], "O48": [7.72, 8.63, 1.25], "O49": [5.56, 3.63, 4.93], "O50": [2.52, 4.99, 6.0], "O51": [9.61, 8.48, 7.1], "O52": [2.04, 9.99, 3.12], "O53": [8.32, 4.37, 5.25], "O54": [5.74, 2.71, 2.07], "O55": [2.07, 6.73, 3.03], "O56": [0.3, 5.04, -0.19], "O57": [-0.04, 4.95, 4.36], "O58": [3.71, 8.11, 9.82], "O59": [3.05, 5.4, 11.16], "O60": [10.59, 1.43, 3.07], "O61": [8.25, 6.23, 7.98], "O62": [0.65, 8.06, 4.85], "O63": [8.11, 5.48, 10.88], "O64": [6.79, 0.59, 8.94], "O65": [1.24, 7.59, 8.7], "O66": [5.65, 6.68, 0.85], "O67": [0.68, 2.01, 0.3], "O68": [3.73, 1.06, 2.41], "O69": [1.96, 3.17, 2.44], "O70": [5.79, 6.15, 5.9], "O71": [6.55, 8.85, 6.33], "O72": [7.79, 3.18, 7.49], "O73": [5.41, 5.67, 8.77], "O74": [10.7, 2.55, 5.58], "O75": [2.7, 5.26, 8.66], "O76": [1.02, 10.36, 8.58], "O77": [4.71, 2.93, 8.02], "O78": [8.9, 2.84, 10.13], "O79": [7.13, 5.43, 2.98], "O80": [0.73, 0.15, 5.84], "O81": [7.06, 8.27, 9.62], "O82": [9.15, 9.87, 4.26], "O83": [2.93, 2.13, 5.09], "O84": [6.08, 10.27, 3.39], "O85": [8.66, 7.05, 4.75], "O86": [10.09, 7.01, 2.05], "O87": [5.94, 1.32, 6.31], "O88": [4.17, 8.82, 1.79], "O89": [1.47, 7.77, 0.44], "O90": [5.23, 10.69, 0.02], "Zn91": [7.69, 8.19, 7.76], "Zn92": [10.29, 6.86, 8.16], "Zn93": [1.55, 6.1, 4.72], "Zn94": [0.2, 3.35, 3.21], "Zn95": [1.78, 3.77, 0.58], "Zn96": [10.51, 10.23, 7.29], "Zn97": [5.43, 7.18, 9.97], "Zn98": [4.33, 2.7, 6.2], "Zn99": [8.96, 9.74, 2.29], "Zn100": [1.98, 9.57, 5.04], "Zn101": [7.74, 6.07, 6.13], "Zn102": [6.83, 1.35, 2.84], "Zn103": [2.18, 1.23, 9.48], "Zn104": [4.72, 1.74, 0.7], "Zn105": [6.16, 8.3, 2.34], "Li106": [0.12, 5.15, 1.85]}}, "gap_in_hse06_ev": 2.78, "gap_in_r2scan_ev": 1.63, "levels": [{"charges": "+1/0", "above_valence_edge_in_hse06_ev": null, "below_conduction_edge_in_hse06_ev": null, "notes_on_hse06": ["Here there is no value, as a carrier is spread over the cell at charge 0."]}], "states_in_hse06": [{"charge": "+1", "unpaired_electrons": 0, "lowest_of_the_charges_tried_at_fermi_levels": "throughout the gap", "formation_energy_in_r2scan_ev": -3.75, "correction_included_in_hse06_ev": 0.18, "bonds_of_the_added_Li": "O at 1.80, O at 1.86, O at 1.99 Å", "unpaired_electrons_tried_in_either_method": [0], "starts": {"HSE06": 2, "r²SCAN": 6}, "largest_force_ev_per_angstrom": 0.025, "relaxed_positions_of_atoms_that_moved_over_0.15_angstrom": {"In21": [1.43, 0.67, 1.93], "In30": [3.72, 3.02, 3.27], "O55": [2.16, 6.7, 3.16], "O60": [10.55, 1.26, 3.08], "O67": [0.64, 1.92, 0.43], "O68": [3.52, 1.08, 2.41], "O69": [1.85, 3.56, 2.46], "O74": [10.75, 2.58, 5.42], "O86": [10.29, 6.75, 2.04], "Zn93": [1.56, 6.25, 4.96], "Zn94": [0.12, 3.14, 3.26], "Zn95": [1.73, 3.62, 0.51], "Zn103": [2.25, 1.19, 9.34], "Zn104": [4.59, 1.68, 0.73], "Li106": [1.16, 5.27, 2.68]}}, {"charge": "0", "unpaired_electrons": 1, "carriers": "some spread over the cell", "bonds_of_the_added_Li": "O at 1.81, O at 1.87, O at 1.99, O at 2.35 Å", "atoms_with_most_spin": [{"atom": "In17", "spin": 0.04, "from_the_added_atom_angstrom": 6.7, "bonds": "O at 2.08, O at 2.08, O at 2.18, O at 2.20, O at 2.22 Å"}], "unpaired_electrons_tried_in_either_method": [1], "starts": {"HSE06": 3, "r²SCAN": 20}, "largest_force_ev_per_angstrom": 0.026, "relaxed_positions_of_atoms_that_moved_over_0.15_angstrom": {"In21": [1.43, 0.67, 1.92], "In30": [3.73, 3.03, 3.27], "O55": [2.17, 6.71, 3.17], "O60": [10.55, 1.27, 3.08], "O67": [0.64, 1.93, 0.43], "O68": [3.52, 1.09, 2.4], "O69": [1.85, 3.58, 2.46], "O74": [10.75, 2.58, 5.42], "O86": [10.31, 6.74, 2.04], "Zn93": [1.57, 6.26, 4.97], "Zn94": [0.13, 3.15, 3.26], "Zn95": [1.74, 3.64, 0.51], "Zn103": [2.25, 1.19, 9.35], "Li106": [1.15, 5.3, 2.68]}}]}